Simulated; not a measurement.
{"material": "amorphous Hf₀.₈Si₀.₂O₂ on 4H-SiC", "family": "amorphous insulators on GaN and silicon carbide", "design": {"channel": "4H-SiC", "host": "Hf", "guest": "Si", "share": 0.2, "nitrogen": 0}, "what": "one cell of amorphous Hf₀.₈Si₀.₂O₂", "formula": "Hf28O70Si7", "method": "Quenched from the melt with the learned potential PET-MAD, which also gave the vibrations, and relaxed with its cell in r²SCAN (our DFT code). The gap with vibrations is from one snapshot, so its difference from the gap at rest is noisy. A gap is at Γ. It passes over one filled level for every 20 anions, and up to as many empty ones that are spread over fewer than ten atoms. The optical permittivity is from r²SCAN in VASP.", "check_against_measurements": {"summary": "Barriers for holes were compared with 18 photoemission values from three groups, mostly of simple oxides on GaN. A change of insulator within one group's values was 0.63 eV off, against 1.03 eV for predicting no change, but among the metal oxides alone it was hardly better than predicting no change. Barriers for electrons failed the same check (1.6 eV off, no better than no change), and oxynitrides, the interface's own dipole and the other properties are unchecked.", "properties": {"barrier for holes": {"bar": "missed, with an error in a change of 0.63 eV, where 0.5 was allowed and predicting no change gives 1.03", "least_change_taken_as_resolved": "0.65 eV"}}, "failed": {"barrier for electrons": "an error in a change of 1.63 eV, against a bar of 0.50 and 1.60 for predicting no change"}}, "known_limit": "Against 12 measured cases on GaN and SiC, ten of this method's conduction edges were within about 0.8 eV, as often high as low. MgO's was about 3 eV too low, and that of an oxide of Al and Ti 1.5 eV too high. So a change in the barrier for electrons between insulators was no better than predicting none.", "caveats": ["By our own rule, a cell is partly crystallised if its cations' strongest Bragg peak is over half a perfect crystal's. Glassy ones have 0.15 to 0.4 of it, and some lie between.", "The hybrid's gaps of these glasses can miss those of real films by about 2 eV either way. Silica's is 9.9 eV against a measured 8.9 (Afanas'ev and Stesmans, 2000), and MgO's barriers on GaN are 2.3 eV for holes and 0.1 for electrons, against a measured 1.2 and 2.8 (Supardan and colleagues, 2019)."], "quench_ps": 14.1, "partly_crystallised": false, "density_g_cm3": 7.27, "optical_permittivity_zz": 3.498, "gap_ev": {"r2scan": 4.672, "hse06": 5.751, "dielectric_dependent_pbe0": 6.853, "dielectric_dependent_pbe0_with_vibrations": 6.481}, "cations": {"Hf": {"anions_around": 6.429, "median_bond_angstrom": 2.122}, "Si": {"anions_around": 4.143, "median_bond_angstrom": 1.64}}, "largest_force_left_ev_angstrom": 0.015, "structure_from_learned_potential": {"lattice_angstrom": [[11.337, 0.0, 0.0], [0.0, 11.337, 0.0], [0.0, 0.0, 11.337]], "sites_fractional": [["Hf", 0.4072, 0.0548, 0.6535], ["O", 0.9796, 0.2252, 0.0098], ["Hf", 0.592, 0.5476, 0.2876], ["Si", 0.384, 0.7438, 0.758], ["Hf", 0.7934, 0.8949, 0.8856], ["O", 0.9336, 0.3161, 0.4402], ["O", 0.4648, 0.9609, 0.4965], ["Hf", 0.9714, 0.8529, 0.1474], ["Si", 0.9497, 0.4449, 0.4993], ["O", 0.6994, 0.7207, 0.2791], ["Hf", 0.5095, 0.6719, 0.9735], ["O", 0.7473, 0.6084, 0.7296], ["O", 0.8247, 0.7096, 0.5247], ["O", 0.8184, 0.0664, 0.2924], ["O", 0.4452, 0.1051, 0.9837], ["O", 0.3128, 0.0128, 0.3409], ["O", 0.5679, 0.4603, 0.6432], ["Hf", 0.3513, 0.5051, 0.1172], ["O", 0.051, 0.4901, 0.589], ["O", 0.7923, 0.8693, 0.709], ["O", 0.8639, 0.5695, 0.9052], ["Hf", 0.6733, 0.5689, 0.564], ["O", 0.1144, 0.2156, 0.6063], ["Hf", 0.1811, 0.6195, 0.6388], ["Hf", 0.2044, 0.0612, 0.1995], ["O", 0.4196, 0.8606, 0.6815], ["Si", 0.0979, 0.0748, 0.6147], ["O", 0.6018, 0.3209, 0.8787], ["O", 0.6873, 0.7374, 0.9281], ["O", 0.884, 0.0444, 0.9244], ["O", 0.3091, 0.9192, 0.1202], ["O", 0.2665, 0.4663, 0.684], ["O", 0.8987, 0.8416, 0.313], ["O", 0.7308, 0.9154, 0.4734], ["Hf", 0.2423, 0.296, 0.7031], ["O", 0.6527, 0.9787, 0.9266], ["O", 0.7043, 0.2045, 0.0472], ["Hf", 0.4576, 0.7735, 0.5128], ["Hf", 0.2684, 0.7733, 0.2077], ["O", 0.0912, 0.5724, 0.9834], ["O", 0.5356, 0.62, 0.4398], ["O", 0.3999, 0.5322, 0.9475], ["Hf", 0.179, 0.8906, 0.4474], ["Hf", 0.5918, 0.1367, 0.8955], ["O", 0.3537, 0.6747, 0.6105], ["Hf", 0.3259, 0.9638, 0.9426], ["O", 0.0427, 0.0461, 0.7415], ["O", 0.7885, 0.4558, 0.11], ["Hf", 0.9221, 0.5303, 0.7375], ["O", 0.0266, 0.4503, 0.1482], ["O", 0.2141, 0.0998, 0.0197], ["O", 0.8031, 0.9282, 0.1187], ["O", 0.4096, 0.81, 0.9013], ["Si", 0.0752, 0.5927, 0.1288], ["Hf", 0.7231, 0.9132, 0.2933], ["O", 0.1275, 0.8864, 0.2754], ["O", 0.9959, 0.3989, 0.813], ["O", 0.2204, 0.9983, 0.5848], ["O", 0.2442, 0.7113, 0.7899], ["O", 0.8966, 0.2476, 0.2224], ["Hf", 0.8518, 0.1158, 0.0998], ["O", 0.1003, 0.1496, 0.306], ["O", 0.3213, 0.2008, 0.1849], ["O", 0.5539, 0.1004, 0.7323], ["Hf", 0.0618, 0.3758, 0.9712], ["Hf", 0.0946, 0.7421, 0.9038], ["O", 0.1301, 0.7445, 0.5201], ["O", 0.0267, 0.0181, 0.1102], ["O", 0.4969, 0.1576, 0.3666], ["O", 0.963, 0.5263, 0.3809], ["O", 0.3783, 0.3129, 0.8326], ["Hf", 0.6428, 0.3828, 0.0499], ["O", 0.8344, 0.4665, 0.5846], ["Hf", 0.4588, 0.288, 0.2584], ["Hf", 0.3202, 0.2434, 0.9895], ["O", 0.2304, 0.3883, 0.048], ["Hf", 0.8564, 0.6762, 0.3507], ["O", 0.9585, 0.6584, 0.1915], ["Hf", 0.9509, 0.149, 0.3796], ["O", 0.1548, 0.9106, 0.9094], ["O", 0.0203, 0.0249, 0.4996], ["O", 0.7429, 0.5171, 0.3774], ["Hf", 0.0617, 0.0829, 0.912], ["O", 0.204, 0.589, 0.201], ["O", 0.3589, 0.2145, 0.6066], ["Si", 0.4557, 0.0213, 0.3648], ["O", 0.4863, 0.6453, 0.7883], ["O", 0.4152, 0.4593, 0.2842], ["O", 0.3239, 0.7852, 0.3826], ["O", 0.3085, 0.0625, 0.7989], ["O", 0.4589, 0.3417, 0.0794], ["O", 0.9386, 0.8072, 0.9621], ["O", 0.1236, 0.7531, 0.0895], ["Hf", 0.8826, 0.414, 0.2449], ["O", 0.1622, 0.2506, 0.8713], ["O", 0.5473, 0.9452, 0.2842], ["Hf", 0.4912, 0.447, 0.7998], ["O", 0.6289, 0.526, 0.9129], ["O", 0.6217, 0.7512, 0.5936], ["O", 0.3935, 0.6896, 0.1175], ["Si", 0.7481, 0.8244, 0.5809], ["O", 0.621, 0.3639, 0.2415], ["O", 0.5607, 0.5556, 0.1149], ["Si", 0.7358, 0.614, 0.8727], ["O", 0.0365, 0.6634, 0.7479]]}, "structure_after_r2scan": {"lattice_angstrom": [[11.209, 0.034, -0.093], [0.034, 11.385, -0.174], [-0.093, -0.174, 11.305]], "sites_fractional": [["Hf", 0.3976, 0.0633, 0.6577], ["O", 0.9703, 0.2261, 0.0017], ["Hf", 0.5937, 0.55, 0.286], ["Si", 0.3897, 0.7485, 0.7587], ["Hf", 0.7896, 0.8853, 0.8884], ["O", 0.9308, 0.322, 0.4325], ["O", 0.4648, 0.968, 0.5018], ["Hf", 0.975, 0.8525, 0.147], ["Si", 0.9599, 0.4491, 0.4915], ["O", 0.6982, 0.7179, 0.2749], ["Hf", 0.5136, 0.6676, 0.9728], ["O", 0.7607, 0.6101, 0.735], ["O", 0.829, 0.7115, 0.5231], ["O", 0.8146, 0.0664, 0.2937], ["O", 0.4484, 0.1062, 0.9884], ["O", 0.31, 0.0178, 0.3471], ["O", 0.575, 0.4631, 0.6431], ["Hf", 0.3512, 0.5055, 0.1141], ["O", 0.0705, 0.4844, 0.5789], ["O", 0.7991, 0.8707, 0.7108], ["O", 0.8657, 0.5236, 0.9019], ["Hf", 0.6774, 0.5712, 0.5666], ["O", 0.0944, 0.2163, 0.6042], ["Hf", 0.1903, 0.6227, 0.6356], ["Hf", 0.2051, 0.0659, 0.2026], ["O", 0.4222, 0.8654, 0.685], ["Si", 0.0886, 0.0756, 0.6132], ["O", 0.5816, 0.3149, 0.8784], ["O", 0.7012, 0.72, 0.9389], ["O", 0.8795, 0.036, 0.9243], ["O", 0.3152, 0.9248, 0.126], ["O", 0.2907, 0.4744, 0.6892], ["O", 0.8978, 0.8413, 0.3122], ["O", 0.7278, 0.9119, 0.4737], ["Hf", 0.2181, 0.312, 0.7081], ["O", 0.6432, 0.9668, 0.92], ["O", 0.7035, 0.2034, 0.0413], ["Hf", 0.4624, 0.7811, 0.5149], ["Hf", 0.2718, 0.7784, 0.2056], ["O", 0.0879, 0.5735, 0.9885], ["O", 0.5408, 0.6247, 0.4403], ["O", 0.397, 0.5318, 0.9434], ["Hf", 0.1774, 0.8913, 0.4483], ["Hf", 0.5934, 0.1313, 0.8952], ["O", 0.3599, 0.6798, 0.608], ["Hf", 0.329, 0.9629, 0.9484], ["O", 0.0348, 0.0456, 0.7385], ["O", 0.7779, 0.461, 0.1153], ["Hf", 0.9357, 0.5257, 0.7354], ["O", 0.0179, 0.4449, 0.1484], ["O", 0.2121, 0.098, 0.0226], ["O", 0.8017, 0.9248, 0.1159], ["O", 0.4154, 0.8101, 0.9046], ["Si", 0.0706, 0.5797, 0.1332], ["Hf", 0.7228, 0.9139, 0.2925], ["O", 0.1257, 0.8883, 0.2766], ["O", 0.0479, 0.4087, 0.7959], ["O", 0.2153, 0.0022, 0.5879], ["O", 0.249, 0.7146, 0.7886], ["O", 0.8939, 0.2433, 0.2208], ["Hf", 0.8508, 0.112, 0.0985], ["O", 0.0989, 0.1524, 0.3112], ["O", 0.319, 0.2039, 0.1886], ["O", 0.5514, 0.1062, 0.7293], ["Hf", 0.0584, 0.3737, 0.9688], ["Hf", 0.101, 0.7433, 0.9069], ["O", 0.1335, 0.745, 0.5205], ["O", 0.0241, 0.0201, 0.1123], ["O", 0.4934, 0.1639, 0.3731], ["O", 0.9676, 0.5287, 0.3746], ["O", 0.3582, 0.3173, 0.8335], ["Hf", 0.6337, 0.3795, 0.0448], ["O", 0.8475, 0.4737, 0.5807], ["Hf", 0.4574, 0.2924, 0.2631], ["Hf", 0.3179, 0.2387, 0.9855], ["O", 0.2249, 0.3861, 0.0469], ["Hf", 0.8585, 0.6779, 0.3482], ["O", 0.9649, 0.6636, 0.1891], ["Hf", 0.9492, 0.1514, 0.3822], ["O", 0.1557, 0.9119, 0.9046], ["O", 0.0147, 0.0205, 0.4952], ["O", 0.7459, 0.5168, 0.3769], ["Hf", 0.0591, 0.0793, 0.9099], ["O", 0.2024, 0.5923, 0.1992], ["O", 0.3359, 0.2193, 0.6174], ["Si", 0.4546, 0.0274, 0.3709], ["O", 0.4883, 0.6452, 0.7879], ["O", 0.4149, 0.4648, 0.2844], ["O", 0.3266, 0.7907, 0.3841], ["O", 0.3112, 0.0621, 0.8087], ["O", 0.4531, 0.3411, 0.0822], ["O", 0.9404, 0.7994, 0.9602], ["O", 0.1345, 0.7703, 0.0838], ["Hf", 0.8706, 0.4084, 0.2477], ["O", 0.1546, 0.239, 0.8723], ["O", 0.5454, 0.9499, 0.2879], ["Hf", 0.472, 0.4477, 0.7879], ["O", 0.6265, 0.5179, 0.9068], ["O", 0.6264, 0.7524, 0.601], ["O", 0.3954, 0.69, 0.1165], ["Si", 0.7521, 0.8254, 0.5819], ["O", 0.622, 0.3621, 0.2427], ["O", 0.5542, 0.5488, 0.1119], ["Si", 0.7429, 0.5948, 0.8764], ["O", 0.04, 0.6618, 0.746]]}, "run_times": ["r²SCAN and HSE06 on the channel's crystal in our DFT code (8 atoms): 8 s on 16 vCPUs (Intel Xeon).", "melt, quench and vibrations of the glass with PET-MAD, 6 runs (105 atoms): 2,193 to 2,435 s each on 4 vCPUs (AMD EPYC).", "r²SCAN relaxation of the glass in our DFT code, 6 runs (105 atoms): 224 to 977 s each on 16 vCPUs (AMD EPYC, Intel Xeon).", "levels of the glass in our DFT code, once with HSE06 and twice with dielectric-dependent PBE0, 6 runs (105 atoms): 405 to 776 s each on 16 vCPUs (AMD EPYC, Intel Xeon).", "melt and quench of the insulator on the channel with PET-MAD, 10 runs (270 atoms): 1,029 to 2,276 s each on 16 vCPUs (AMD EPYC).", "r²SCAN relaxation of the stack in our DFT code, 10 runs (366 atoms): 193 to 1,001 s each on 16 vCPUs (AMD EPYC, Intel Xeon)."]}